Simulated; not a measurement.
{"formula": "RuRh5Pt6", "space_group": "Immm", "property": "electric field gradients and quadrupole couplings", "method": {"name": "r²SCAN", "program": "our DFT code", "known_error": "In our tests on 74 crystals, none a known magnet or with a U, 83 quadrupole couplings lay typically 10% from the measured ones, but small ones can be far off, and in four salts with nearly degenerate d orbitals Fe's Mössbauer splittings were mostly 1.6 to 3 times too large."}, "notes": ["The gradients are for atoms at rest. Vzz is the tensor's principal value of largest size. A coupling is the size of eQVzz/h, for the isotope's tabulated quadrupole moment Q (Stone, IAEA, INDC(NDS)-0833, 2021). A site's number counts its element's sites in the structure's order. The gradients are calculated with harder PAW data than usual, which can change the gradients at elements other than Pt by about a tenth.", "Spin–orbit coupling is left out, which can move the gradients at and beside Pt. In our tests it moved some heavy elements' by next to nothing, and Bi's in Bi₂Se₃ by over half.", "The gradients are those of the magnetic state, whose order, uneven filling of the orbitals or slight distortion can give a site a gradient or an asymmetry that the structure's symmetry forbids. Where it makes a site's atoms differ, the largest is given. An NQR line leaves out the hyperfine field of that order, which would split it.", "The remaining notes are on the crystal's structure and ground state.", "The magnetic orders were compared without spin–orbit coupling, which is strong on Ru, and can change which is lowest.", "r²SCAN can give a metal moments that are too large, or that the real one lacks, and can choose the wrong order."], "caution": "Some of these results are doubtful; see the notes after them.", "structure": {"cell": {"a": 3.87, "b": 7.752, "c": 11.615}, "sites": [["Ru", "2a", 0, 0, 0], ["Rh", "2d", 0.5, 0, 0.5], ["Rh", "4i", 0, 0, 0.335], ["Rh", "4j", 0.5, 0, 0.1641], ["Pt", "4h", 0, 0.2515, 0.5], ["Pt", "8l", 0, 0.2491, 0.1667]], "relaxed_in": "r²SCAN", "starting_structure": "a calculated one from the Alexandria database"}, "values": {"sites": {"Ru": {"Vzz_1e21_V_per_m2": 0.92, "asymmetry": 0.81, "isotope": "101Ru", "quadrupole_coupling_size_MHz": 10.2, "highest_NQR_line_MHz": 2.79}, "Rh1": {"Vzz_1e21_V_per_m2": null}, "Rh2": {"Vzz_1e21_V_per_m2": 0.58, "asymmetry": 0.02}, "Rh3": {"Vzz_1e21_V_per_m2": -0.66, "asymmetry": 0.6}}}, "ground_state": {"method": "r²SCAN", "program": "our DFT code", "energy_above_hull_meV_per_atom": 21, "magnetic_order": "antiferromagnetic"}, "notes_on_the_results": {"notes": ["In 10²¹ V/m², Vzz comes out as −0.5 (asymmetry 0.72) at Rh1. That isn't given as a value, since it changes much with the k-points.", "At Pt1, a coarser mesh of k-points changes the gradient by 22%.", "At Pt2, a coarser mesh of k-points changes the gradient by 13%.", "By Löwdin's projections, Pt1's d orbitals hold 8.85 electrons, and dxy + dx²−y² − (dxz + dyz)/2 − dz² is +0.01, with z along the axis of Vzz; Pt2's d orbitals hold 8.86 electrons, and dxy + dx²−y² − (dxz + dyz)/2 − dz² is 0.00, with z along the axis of Vzz. These counts move charge from anions to cations, so they compare only between sites with like neighbours, and to about 0.03 electron. A positive imbalance makes Vzz more positive, but uneven p orbitals, which aren't counted, often outweigh it.", "The gradient at Pt1 and Pt2 is what is left of large parts that cancel. In our repeats of gradients over 0.3 × 10²¹ V/m² that passed our other checks, our DFT code's and VASP's sizes differed by over a quarter at 3 of 36 sites of Pd and 12 of 55 of Pt.", "At Ru, Rh2 and Rh3, a coarser mesh of k-points may change the gradient by up to a quarter, or by 0.04 × 10²¹ V/m² where it is small.", "Where the asymmetry is near 1, Vzz's sign and axis say little."]}, "run_times": {"this_property": ["Our DFT code, r²SCAN single point with electric field gradients, 2 runs (24 atoms, spin-polarised, 800 eV cutoff): 10 min (270 k-points) and 23 min (528 k-points) on 16 vCPUs (Intel Xeon).", "Our DFT code, r²SCAN single point (24 atoms, 270 k-points, spin-polarised): 3.3 min on 16 vCPUs (Intel Xeon).", "Together these used 9.7 vCPU-hours."]}}